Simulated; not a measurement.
{"material": "P4₂/mnm Ti₂N(210) on I4/mcm CuAl₂(101)", "family": "joints between two conductors", "design": {"substrate": "CuAl2", "film": "Ti2N", "fit": 1}, "method": "One abrupt interface between two stoichiometric slabs in vacuum, at 0 K, with the film strained to the substrate. Indices are on the axes of each space group's standard setting. Each crystal was relaxed beforehand in r²SCAN+rVV10 in VASP. The learned potential PET-MAD ranked its faces and endings, and with D3 chose the arrangement, and but for magnetic metals and some other magnets set the film's thinning and inner displacements and each slab's far face, which DFT holds as they are. r²SCAN+rVV10 in our DFT code (PAW, 480 eV, dipole correction) relaxed up to 6 Å on each side of the interface, and the same atoms of each slab alone, for up to three pairs of endings. The values are those of the pair with the highest work of separation less the cost of its two cuts, which is the potential's less what the bare slabs gain in DFT.", "check_against_measurements": {"summary": "The works were compared with published values for 30 pairs. The 6 pairs of solid elements, whose values rest on estimated surface energies, were 0.27 J/m² off (root mean square), but the 24 of a metal on a carbide, nitride or boride, mostly measured as liquid drops and then raised by 28% (the median by which the solid metals' calculated surface energies exceed their liquids' measured surface tensions), were 1.3 J/m² too high on average, and their differences hardly beat predicting none (1.15 against 1.26 J/m²). The work functions of 41 faces, nearly all of elements, were 0.31 eV off, and 0.11 eV too low on average. Works between other compounds, and the distance, are unchecked. About a fifth of the library was added after this comparison: most of its magnets, ordered alloys and semimetals, every crystal of over 24 atoms, and those with Pr, Nd or a noble gas.", "properties": {"work of separation": {"bar": "missed, with an error in a change of 1.18 J/m², against a bar of 0.45 and 1.44 for predicting no change", "least_change_taken_as_resolved": "1.45 J/m²"}, "contact potential": {"bar": "missed, with an error in a change of 0.41 eV, against a bar of 0.30 and 0.82 for predicting no change", "least_change_taken_as_resolved": "0.45 eV"}}}, "warnings": ["Nothing tests how far the two crystals would react in time, or whether this interface could be grown. Other faces, endings or oxygen contents can give very different values."], "caution": "Some of these results are doubtful; see the notes after them.", "substrate": {"formula": "CuAl2", "space_group": "I4/mcm", "lattice_lengths_A": [5.99, 5.99, 4.791], "face": "(101)", "cells_in_the_ending": 1, "outer_planes_before_relaxing": "Al, Cu at 0.3 Å, Al at 0.7 Å, Al at 1.9 Å", "on_the_relaxed_bare_face": "each element's outermost atom lies at a depth of 0.0 Å for Al and 0.3 Å for Cu", "bare_work_function_eV": 4.67}, "film": {"formula": "Ti2N", "space_group": "P4_2/mnm", "lattice_lengths_A": [4.933, 4.933, 3.024], "face": "(210)", "cells_in_the_ending": 1, "outer_planes_before_relaxing": "Ti₂, TiN at 0.6 Å, Ti at 0.9 Å, N at 1.6 Å", "on_the_relaxed_bare_face": "each element's outermost atom lies at a depth of 0.0 Å for Ti and 0.1 Å for N", "note": "The lattice lengths are the unstrained crystal's, and the bare levels the strained film's.", "bare_work_function_eV": 3.91}, "fit": "2 cells of Ti₂N(210) on 3 of CuAl₂(101), with [001] along [010], in 68.9 Å² and 135 atoms; the film is strained by +4.3% and −0.9% in the plane and −1.4% along its normal", "values": {"work_of_separation_J_per_m2": 3.24, "shortest_distance_across_A": 2.03, "contact_potential_eV": -0.75}, "standard_errors": {}, "definitions": {"work_of_separation_J_per_m2": "The energy to part the interface into two relaxed slabs, with the film still strained.", "shortest_distance_across_A": "The shortest distance between an atom of the substrate and one of the film.", "contact_potential_eV": "The film's work function less the substrate's, on the bare faces that join."}, "search": ["the learned potential PET-MAD, with D3's dispersion, relaxed 32 placings of 2 pairs of endings, and has a work of separation of 3.74 J/m² for this one", "CuAl₂ ends, before relaxing and in one cell of its face, in Al, Cu at 0.3 Å, Al at 0.7 Å, Al at 1.9 Å", "Ti₂N ends, before relaxing and in one cell of its face, in Ti₂, TiN at 0.6 Å, Ti at 0.9 Å, N at 1.6 Å"], "other_endings": ["in the same DFT with Ti₂N ending in N, Ti₂ at 0.8 Å, TiN at 1.2 Å, Ti at 1.6 Å, which ranks 0.60 J/m² behind: contact potential −0.89 eV and work of separation 2.65 J/m², with a bare work function of 3.78 eV for Ti₂N and N–Al nearest across (its joined cell's furthest atom, of Cu, moved 2.08 Å; less sure, for a rearranged joined cell)"], "bonding": "shortest distance across 2.03 Å (N–Al, the film's atom first); contacts within 1.17 times their covalent radii and 0.7 Å of both atoms' shortest: N–Al 2.9 per nm² at 2.03–2.07 Å, Ti–Al 20.3 per nm² at 2.56–3.24 Å, Ti–Cu 14.5 per nm² at 2.57–3.21 Å", "structure": {"cell_A": [[-3.687, 4.721, 0.0], [-7.225, -9.442, 0.0], [0.0, 0.0, 38.4]], "symbols": "Al Cu Al Al Cu Al Al Cu Al Al Cu Al Al Cu Al Al Cu Al Al Cu Al Al Cu Al Al Cu Al Al Cu Al Al Cu Al Al Cu Al Al Cu Al Al Cu Al Al Cu Al Al Cu Al Al Cu Al Al Cu Al Al Cu Al Al Cu Al Al Cu Al N Ti Ti N Ti Ti N Ti Ti N Ti Ti N Ti Ti N Ti Ti N Ti Ti N Ti Ti N Ti Ti N Ti Ti N Ti Ti N Ti Ti N Ti Ti N Ti Ti N Ti Ti N Ti Ti N Ti Ti N Ti Ti N Ti Ti N Ti Ti N Ti Ti N Ti Ti N Ti Ti N Ti Ti", "substrate_atoms": 63, "positions_from_the_learned_potential_A": [[-3.91, -0.97, 6.66], [-4.27, -3.36, 6.86], [-5.5, 1.98, 7.23], [-1.89, -0.26, 8.42], [-5.53, -4.36, 8.78], [-4.34, -2.16, 9.14], [-5.65, 1.95, 10.29], [-0.71, -0.56, 10.65], [-4.32, -4.61, 10.98], [-4.35, -2.19, 12.16], [-1.92, -1.5, 12.5], [-5.52, 0.7, 12.84], [-4.36, -4.62, 14.01], [-3.12, -2.48, 14.4], [-4.38, 2.77, 14.72], [-5.67, 0.75, 16.25], [-4.39, -3.36, 16.29], [-3.59, -1.06, 16.38], [-4.1, 1.96, 18.2], [-5.71, -4.32, 18.03], [-3.24, -2.54, 18.8], [-9.95, -5.69, 6.66], [-3.09, 1.37, 6.86], [-7.86, -7.47, 7.23], [-7.94, -4.98, 8.42], [-4.35, 0.36, 8.78], [-3.16, 2.56, 9.14], [-8.01, -7.49, 10.29], [-6.76, -5.28, 10.65], [-3.14, 0.11, 10.98], [-3.17, 2.53, 12.16], [-7.96, -6.22, 12.5], [-0.66, 0.7, 12.84], [-3.17, 0.11, 13.95], [-1.93, 2.34, 14.37], [-6.65, -6.48, 14.59], [-0.69, 0.61, 15.54], [-3.02, 1.3, 16.22], [-8.15, -6.36, 16.71], [-6.11, -6.74, 18.52], [-5.23, 0.0, 19.14], [-1.87, -0.11, 17.99], [-5.09, -5.69, 6.66], [-9.14, -3.36, 6.86], [-6.68, -2.74, 7.23], [-6.76, -0.26, 8.42], [-10.4, -4.36, 8.78], [-5.52, -6.88, 9.14], [-6.83, -2.77, 10.29], [-5.58, -0.56, 10.65], [-9.19, -4.61, 10.98], [-5.53, -6.91, 12.16], [-6.78, -1.5, 12.5], [-6.7, -4.03, 12.84], [-9.24, -4.62, 14.13], [-8.01, -2.46, 14.4], [-5.61, -1.71, 14.7], [-6.82, -4.04, 15.83], [-9.34, -3.44, 16.45], [-4.55, -5.85, 16.48], [-5.94, -1.76, 17.53], [-3.22, 3.77, 16.88], [-8.03, -4.15, 18.5], [-7.58, -2.1, 31.74], [-9.05, -3.25, 31.24], [-5.09, 1.74, 31.14], [-7.34, -7.61, 31.03], [-4.19, -5.16, 30.9], [-2.12, 2.17, 30.47], [-3.79, 0.86, 29.94], [-5.38, -0.38, 29.22], [-6.79, -7.18, 29.0], [-3.74, -4.8, 28.84], [-4.33, 2.34, 28.57], [-7.57, -2.09, 28.3], [-9.19, -3.36, 27.68], [-8.97, -6.99, 27.15], [-6.79, 0.42, 26.9], [-3.72, 2.81, 26.65], [-6.1, -6.64, 26.38], [-3.88, 0.79, 26.1], [-5.52, -0.49, 25.56], [-7.16, -1.77, 25.02], [-2.99, 3.38, 24.76], [-5.43, -6.12, 24.46], [-6.17, 0.92, 24.22], [-9.23, -3.38, 23.85], [-9.02, -7.03, 23.38], [-3.46, 1.13, 23.01], [-4.65, -5.51, 22.61], [-5.42, 1.52, 22.42], [-9.69, -5.67, 22.0], [-5.51, -0.46, 21.8], [-7.13, -1.74, 21.26], [-8.78, -3.05, 20.87], [-4.65, 2.22, 20.67], [-7.04, -7.4, 20.17], [-4.08, -5.17, 19.83], [-8.85, -6.94, 19.34], [-5.74, -4.47, 31.74], [-7.2, -5.61, 31.24], [-3.25, -0.62, 31.14], [-9.18, -5.25, 31.03], [-6.04, -2.8, 30.9], [-0.27, -0.19, 30.47], [-1.94, -1.5, 29.94], [-3.54, -2.74, 29.22], [-8.63, -4.82, 29.0], [-5.58, -2.44, 28.84], [-2.49, -0.03, 28.57], [-5.73, -4.45, 28.3], [-7.35, -5.72, 27.68], [-10.81, -4.63, 27.15], [-4.94, -1.94, 26.9], [-1.88, 0.45, 26.65], [-7.95, -4.28, 26.38], [-2.04, -1.58, 26.1], [-3.68, -2.85, 25.56], [-5.32, -4.13, 25.02], [-1.15, 1.02, 24.76], [-7.28, -3.76, 24.46], [-4.32, -1.45, 24.22], [-7.37, -5.74, 23.83], [-10.87, -4.68, 23.38], [-1.63, -1.22, 23.01], [-6.48, -3.17, 22.62], [-3.57, -0.84, 22.38], [-7.87, -8.05, 21.99], [-3.65, -2.81, 21.72], [-5.23, -4.13, 21.23], [-6.9, -5.4, 20.78], [-2.86, -0.19, 20.54], [-8.83, -5.04, 20.15], [-5.89, -2.69, 20.0], [-10.65, -4.6, 19.45]], "relaxed_positions_A": [[-3.91, -0.97, 6.66], [-4.27, -3.36, 6.86], [-5.5, 1.98, 7.23], [-1.89, -0.26, 8.42], [-5.53, -4.36, 8.78], [-4.34, -2.16, 9.14], [-5.65, 1.95, 10.29], [-0.71, -0.56, 10.65], [-4.32, -4.61, 10.98], [-4.35, -2.19, 12.16], [-1.92, -1.5, 12.5], [-5.52, 0.7, 12.84], [-4.37, -4.63, 14.0], [-3.11, -2.47, 14.4], [-4.37, 2.77, 14.72], [-5.65, 0.73, 16.25], [-4.38, -3.38, 16.26], [-3.53, -1.1, 16.42], [-4.06, 1.94, 18.24], [-5.65, -4.3, 18.09], [-3.27, -2.53, 18.84], [-9.95, -5.69, 6.66], [-3.09, 1.37, 6.86], [-7.86, -7.47, 7.23], [-7.94, -4.98, 8.42], [-4.35, 0.36, 8.78], [-3.16, 2.56, 9.14], [-8.01, -7.49, 10.29], [-6.76, -5.28, 10.65], [-3.14, 0.11, 10.98], [-3.17, 2.53, 12.16], [-7.96, -6.22, 12.5], [-0.66, 0.7, 12.84], [-3.2, 0.1, 13.97], [-1.92, 2.32, 14.38], [-6.65, -6.46, 14.6], [-0.67, 0.59, 15.57], [-3.01, 1.28, 16.23], [-8.11, -6.36, 16.75], [-6.07, -6.73, 18.56], [-5.26, 0.01, 19.2], [-1.84, -0.1, 18.04], [-5.09, -5.69, 6.66], [-9.14, -3.36, 6.86], [-6.68, -2.74, 7.23], [-6.76, -0.26, 8.42], [-10.4, -4.36, 8.78], [-5.52, -6.88, 9.14], [-6.83, -2.77, 10.29], [-5.58, -0.56, 10.65], [-9.19, -4.61, 10.98], [-5.53, -6.91, 12.16], [-6.78, -1.5, 12.5], [-6.7, -4.03, 12.84], [-9.22, -4.64, 14.15], [-8.01, -2.46, 14.41], [-5.61, -1.7, 14.72], [-6.82, -4.02, 15.9], [-9.34, -3.42, 16.47], [-4.53, -5.85, 16.5], [-5.89, -1.78, 17.56], [-3.2, 3.78, 16.97], [-8.01, -4.11, 18.52], [-7.5, -2.03, 31.85], [-8.97, -3.18, 31.36], [-5.01, 1.81, 31.25], [-7.26, -7.54, 31.15], [-4.11, -5.09, 31.01], [-2.04, 2.24, 30.59], [-3.7, 0.93, 30.05], [-5.3, -0.31, 29.34], [-6.71, -7.11, 29.12], [-3.66, -4.73, 28.96], [-4.25, 2.41, 28.69], [-7.49, -2.02, 28.42], [-9.11, -3.29, 27.8], [-8.89, -6.92, 27.27], [-6.7, 0.49, 27.01], [-3.64, 2.88, 26.76], [-6.02, -6.57, 26.5], [-3.8, 0.86, 26.22], [-5.44, -0.42, 25.68], [-7.08, -1.7, 25.13], [-2.97, 3.4, 24.84], [-5.36, -6.06, 24.57], [-6.06, 1.0, 24.34], [-9.18, -3.34, 24.01], [-8.98, -7.0, 23.47], [-3.4, 1.18, 23.02], [-4.65, -5.51, 22.7], [-5.41, 1.54, 22.49], [-9.63, -5.63, 22.1], [-5.51, -0.45, 21.91], [-7.13, -1.73, 21.35], [-8.76, -3.05, 20.91], [-4.71, 2.17, 20.71], [-7.03, -7.4, 20.21], [-4.09, -5.14, 19.96], [-8.84, -6.95, 19.42], [-5.65, -4.39, 31.85], [-7.12, -5.54, 31.36], [-3.17, -0.55, 31.25], [-9.1, -5.18, 31.15], [-5.95, -2.73, 31.01], [-0.19, -0.12, 30.59], [-1.86, -1.43, 30.05], [-3.46, -2.67, 29.34], [-8.55, -4.75, 29.12], [-5.5, -2.37, 28.96], [-2.41, 0.04, 28.69], [-5.65, -4.38, 28.42], [-7.27, -5.65, 27.8], [-10.73, -4.56, 27.27], [-4.86, -1.87, 27.01], [-1.8, 0.52, 26.76], [-7.86, -4.21, 26.5], [-1.95, -1.5, 26.22], [-3.59, -2.78, 25.68], [-5.24, -4.06, 25.13], [-1.13, 1.04, 24.84], [-7.21, -3.7, 24.57], [-4.22, -1.36, 24.33], [-7.33, -5.71, 24.0], [-10.81, -4.64, 23.47], [-1.56, -1.16, 23.01], [-6.49, -3.17, 22.7], [-3.55, -0.82, 22.45], [-7.8, -7.98, 22.11], [-3.66, -2.8, 21.86], [-5.25, -4.11, 21.33], [-6.9, -5.4, 20.84], [-2.91, -0.21, 20.59], [-8.81, -5.04, 20.18], [-5.9, -2.67, 20.08], [-10.66, -4.62, 19.58]], "largest_force_eV_per_A": 0.028}, "notes_on_the_results": {"warnings": ["The joined cell has rearranged, moving an atom of Cu in CuAl₂ by 1.8 Å, and another search could end elsewhere."]}, "run_times": ["structure search with the learned potential PET-MAD and D3 (135 atoms): 373 s on 16 vCPUs (AMD EPYC).", "r²SCAN+rVV10 relaxation of a slab in our DFT code, 5 runs (63 to 135 atoms): 128 to 491 s each on 16 vCPUs (AMD EPYC, Intel Xeon).", "r²SCAN+rVV10 single point of a slab in our DFT code, 5 runs (63 to 135 atoms): 73 to 634 s each on 16 vCPUs (AMD EPYC, Intel Xeon)."]}